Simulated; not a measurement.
{"formula": "MgPt5P", "space_group": "P4/mmm", "property": "phonon-limited electrical resistivity", "method": {"name": "Harmonic phonons and their coupling to the electrons by linear response in r²SCAN, without spin–orbit coupling, and then the Boltzmann equation, whose result our own script scales to the converged plasma energy", "program": "dft", "known_error": "In our tests it gave 0.35 to 1.6 times the measured resistivities of 37 compounds, and typically 0.85 times."}, "notes": ["The mesh of phonons stands for a supercell 12 Å wide. The electrons' smearing of 0.4 eV, with which the phonons were calculated, can hide a weak charge-density wave. For the sums over the Fermi surface, the phonons and their coupling were interpolated onto a much denser mesh.", "The resistivity that is given without an axis is the inverse of the conductivity's mean over directions, the mean free path is a mean too, and the plasma energy a root mean square.", "The mean free path isn't scaled to the converged plasma energy, and its convergence with the mesh for the Fermi surface wasn't checked. With an eighth of the points on the mesh for the Fermi surface, the resistivity comes out within 1%, and the wire's differs by under 1%. The full mesh's density of states is within 3% of the converged one. The phonons' own mesh wasn't refined. At q = (0.5, 0, 0), q = (0.5, 0, 0.5), q = (0.5, 0.5, 0) and q = (0.5, 0.5, 0.5) in the reciprocal axes of the cell that is given, where a distortion would double the primitive cell, the phonons are merely interpolated, so an instability there could be missed.", "Spin–orbit coupling is left out, which may matter with Pt.", "In our tests on 20 superconductors, λ in r²SCAN was typically 1.5 times the value inferred from experiment."], "values": {"resistivity_300K_microohm_cm": 15, "resistivity_by_axis_300K_microohm_cm": {"a": 15, "c": 15}, "resistivity_rise_300K_percent_per_K": 0.36, "resistivity_77K_microohm_cm": 2.7, "resistivity_of_8nm_wire_along_best_of_three_axes_300K_microohm_cm": 31, "current_weighted_mean_free_path_300K_nm": 13, "drude_lifetime_300K_fs": 17, "electronic_thermal_conductivity_by_wiedemann_franz_300K_W_per_m_K": 49, "plasma_energy_eV": 4.5, "plasma_energy_by_axis_eV": {"a": 4.4, "c": 4.5}, "root_mean_square_fermi_speed_1e6_m_per_s": 0.53, "states_of_both_spins_at_fermi_level_per_eV_per_atom": 0.4, "electron_phonon_coupling_lambda": 0.26, "transport_electron_phonon_coupling": 0.27, "phonon_energy_below_which_half_of_the_transport_coupling_lies_meV": 12, "phonon_energy_below_which_half_of_the_resistivity_at_77K_lies_meV": 11}, "structure": {"cell": {"a": 3.909, "c": 6.96}, "sites": [["Mg", "1a", 0, 0, 0], ["Pt", "1c", 0.5, 0.5, 0], ["Pt", "4i", 0, 0.5, 0.2921], ["P", "1d", 0.5, 0.5, 0.5]], "relaxed_in": "r²SCAN", "starting_structure": "a calculated one from the Materials Project"}, "ground_state": {"method": "r²SCAN", "program": "dft", "energy_above_hull_meV_per_atom": 0, "magnetic_order": "none"}, "notes_on_the_results": {"notes": ["In μΩ cm, the resistivity is 1207 times the transport coupling, λ_tr, over the square of the plasma energy in eV, times 0.96 for how fully 300 K excites the phonons, and times 0.96 for the rest: the current favours the states that scatter least, and the bands change within kT of the Fermi level. The rise with temperature and the value at 77 K are by Ziman's formula, which at 77 K lay 10 to 80% above the full Boltzmann equation in our tests.", "The wire is a square one along a, the best of three directions at right angles, whose walls scatter every electron diffusely. Wires in other directions may differ: in our two tests on cubic metals, they gave up to 7% more in NiAl, and about twice as much in ReO₃."]}, "run_times": {"this_property": ["r²SCAN single point, 2 runs (7 atoms): 5 s (96 k-points) and 15 s (810 k-points) on 4 vCPUs (AMD EPYC).", "r²SCAN relaxation (7 atoms, 384 k-points, 3 steps): 12 s on 4 vCPUs (AMD EPYC).", "r²SCAN DFPT electron–phonon coupling with its ground state, Boltzmann resistivity and Eliashberg equations (7 atoms, 486 k-points, 18-point q-mesh, 9,216-point fine k- and q-mesh): 8.7 min on 60 vCPUs (Intel Xeon).", "Together these used 8.8 vCPU-hours."]}}